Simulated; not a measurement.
{"title": "F* + H* → HF(g), at two neighbouring atoms of a step's edge (Si–F and Si–H) on otherwise H-covered 4H-SiC(000-1) with bilayer steps", "sort": "recombinative desorption", "process": "epitaxy on 4H-SiC from the vapour, or its doping, pretreatment or contamination", "equation": "F* + H* → HF(g)", "surface": "H-covered 4H-SiC(000-1) with bilayer steps: the face that ends in C, with a strip of the top bilayer, four zigzag chains wide, that runs along ⟨11-20⟩ and repeats every eight. The slab is two atomic layers thinner between the strips. The site is at the edge that ends in atoms with one dangling bond each. At the other edge, a top atom of Si is bonded to the lower terrace, and one of C bears two H. The terraces are far narrower than an off-axis wafer's, and only one of the polytype's two sorts of bilayer is on top. Each dangling bond bears H, except at the reacting site. The site is two neighbouring atoms of a step's edge (Si and Si), of which the first bears F and the second H. In the equation, * marks a group on the surface.", "series": [{"series": "recombinative desorption, as the face changes (reaction: F* + H* → HF(g); crystal: 4H-SiC; cover of the other sites: H)", "what_changes": "the face", "here": "(000-1) with bilayer steps, at two neighbouring atoms of a step's edge (Si–F and Si–H)"}, {"series": "recombinative desorption, as the reaction changes (crystal: 4H-SiC; face: (000-1) with bilayer steps; cover of the other sites: H; site: two neighbouring atoms of a step's edge)", "what_changes": "the reaction", "here": "F* + H* → HF(g), at two neighbouring atoms of a step's edge (Si–F and Si–H)"}, {"series": "recombinative desorption, as the site changes (reaction: F* + H* → HF(g); crystal: 4H-SiC; face: (000-1) with bilayer steps; cover of the other sites: H)", "what_changes": "the site", "here": "at two neighbouring atoms of a step's edge (Si–F and Si–H)"}], "method": {"slab": "The slab has 6 atomic layers, and was built at the bulk's r²SCAN+rVV10 lattice constants. Its lowest two layers are held, as is the underside's ending of H. The top's reconstruction and cover were chosen, and weren't tested against others. For this record DFT relaxed all but the 96 held atoms of the slab's 232 (Si₈₀C₈₀H₇₁F), in a periodic cell of 12.30 by 21.30 Å at 90° (2.62 nm²) that is 20 Å high.", "dft": "Plane-wave PAW DFT in our DFT code, with a cutoff of 570 eV (around which the plane waves fade out), the single k-point (0.25, 0.25), Gaussian smearing of 0.02 eV and a dipole correction. Each gas is one molecule in a box, at the same cutoff. Structures were converged on r²SCAN+rVV10's own forces, to 0.03 eV/Å unless a doubt says otherwise, by our optimiser, in which a learned potential only chooses the next point. Each energy is then a single point with a search for lower electronic states, magnetic ones included. The values in HSE06-D3(BJ), rev-vdW-DF2, RPBE and ωB97M-V are such single points on r²SCAN+rVV10's structures, and not those methods' own minima or saddles. RPBE has no dispersion term, so can put a state that dispersion binds, as it does a large adsorbed molecule, far too high. The values on a finer k-mesh are single points on the same structures. VASP 6.6.1 repeated r²SCAN+rVV10's single points, with its own PAW datasets and a cutoff of 600 eV.", "search": "Paths were searched with the potential PET-MAD (PET-MAD-S 1.6, learned from r²SCAN without spin), with D3(BJ) added. From 1 choice of reacting atoms it relaxed 80 poses with the bonds half made, tried to climb from 1 of them to saddles, and drove the bonds from 10 other starts, and found 10 paths, repeats included. One of the lowest paths was then tried in DFT. A lower path, or another reaction altogether, may exist.", "zero_point_terms": "They are harmonic, from the vibrations of 12 atoms at and around the reacting bonds, with all the others held. Each is for r²SCAN+rVV10's own states, and needn't suit a method whose value is between others.", "warnings": "The optimiser's points go through the program's interface for dynamics, which can warn of a trajectory's energy whenever the search jumps to an unrelated structure. A real change of electronic state at a given structure shows against its single point, and is then listed as a doubt."}, "known_errors": ["This sort of step missed our check against measurements. Against 6 measured barriers to the desorption of H₂ from Si, Ge and diamond, and of HCl and HBr from Ge, with zero-point terms added and the lowest of our mechanisms for each, r²SCAN+rVV10 was off by 0.33 eV on average (15% of their mean size), and too high in 4. On the same structures the error was 0.34 eV (15%) in HSE06-D3(BJ), 0.43 eV (19%) in rev-vdW-DF2, 0.49 eV (21%) in RPBE. Of 8 differences over 0.3 eV between those cases, r²SCAN+rVV10 had the right sign in 8, and was off by 0.63 eV (39%) on average. Most of the references rest on desorption peaks with an assumed prefactor, and are uncertain by about 15%. The largest misses, on diamond, are each for one mechanism. ", "In 94 random steps of this kind, a second search with two to four times the tries found a path more than 0.1 eV lower, or one with no barrier, in 6, where barriers averaged 1.0 eV. Six slower ones hadn't ended, and neither search can find a mechanism that wasn't among its routes.", "On our structures, mostly of non-metals, VASP's single points repeated 133 of r²SCAN+rVV10's barriers to 0.008 eV on average (1% of their mean size), and 159 reaction energies to 0.012 eV (1%). A finer k-mesh moved such values by under 0.01 eV on average (under 1%), and by 0.17 eV at most.", "Energies are electronic ones, extrapolated to no smearing, with no zero-point, thermal or entropy terms and no spin–orbit coupling. They hold for this slab and coverage, and the slab's size wasn't varied for this case."], "doubts": ["Some of these results are doubtful; see the notes after them."], "reacting_bonds": {"site_and_mechanism": "the two groups join and leave", "bonds_to_form": ["F231–H232"], "bonds_to_break": ["Si18–H232"], "bonds_free_to_break_or_stay": ["Si19–F231"]}, "outcome": "No saddle was found, and the barrier is unknown. A rough scan of the bonds' lengths rose 0.47 eV above both the path's start and the products apart.", "values": [{"quantity": "barrier", "definition": "No saddle was found, in r²SCAN+rVV10. The other methods didn't test that.", "eV": null}, {"quantity": "reaction energy", "definition": "The energy of the products apart less that of the surface before the step. It's negative where the step releases energy. The surface after is the lowest of 2 relaxed forms.", "eV": {"r²SCAN+rVV10": 4.63, "HSE06-D3(BJ)": 4.62, "rev-vdW-DF2": 4.47, "RPBE": 4.0, "ωB97M-V": 5.06, "r²SCAN+rVV10 on a finer k-mesh": 4.63, "r²SCAN+rVV10 in VASP": 4.63}, "agreement": "The slab's 4 methods with dispersion agree on the sign, and span 0.59 eV, or 13% of r²SCAN+rVV10's value. RPBE, without dispersion, has the same sign as r²SCAN+rVV10.", "zero_point_term_to_add_eV": {"r²SCAN+rVV10": -0.08}}], "notes": ["RPBE's values are less sure, since the program warned of the surface after the step (changed order)."], "states": {"about": "All of these are r²SCAN+rVV10's, unless a key names another method. An atom's number is its place in the cell, and a bonded neighbour is any atom within about 1.3 times the sum of the covalent radii, which at a saddle can be a mere contact. Energies count from the surface before the step, with any arriving gas far away. Stiff vibrations are the harmonic ones above 1300 cm⁻¹, of the atoms around the reacting bonds alone. Atoms' moments are Hirshfeld's. A slab's gap and edges are those of the whole thin slab at its k-points, surface states and underside included, so they aren't the material's own. Those points omit Γ, so they can overstate even the slab's gap, and serve only to compare states. Where a molecule has no bound empty level, its LUMO is a state of its box. The dipole is the whole cell's, and is positive where its positive end is on top.", "in_order": [{"state": "the surface before the step", "is": "a minimum", "energy_eV": 0.0, "lengths_Å": {"F231–H232": 3.09, "Si18–H232": 1.49, "Si19–F231": 1.62}, "stiff_vibrations_per_cm": [2147, 3008, 3009, 3009], "bonded_neighbours_Å": {"Si18": "H232 1.49, C1 1.87, C2 1.87, C46 1.88", "Si19": "F231 1.62, C3 1.85, C2 1.85, C47 1.86", "F231": "Si19 1.62", "H232": "Si18 1.49"}, "bader_charges_e": {"Si18": 2.88, "Si19": 3.04, "F231": -0.89, "H232": -0.71}, "gap_eV": {"r²SCAN+rVV10": 3.29, "HSE06-D3(BJ)": 3.9}, "band_edges_from_the_vacuum_eV": {"r²SCAN+rVV10": {"highest_filled": -4.58, "lowest_empty": -1.29}, "HSE06-D3(BJ)": {"highest_filled": -4.98, "lowest_empty": -1.09}}, "dipole_e_Å": 2.44}, {"state": "the path's start", "is": "a minimum", "energy_eV": 0.0, "lengths_Å": {"F231–H232": 3.09, "Si18–H232": 1.49, "Si19–F231": 1.62}}, {"state": "the path's end", "is": "no minimum, but the point to which the atoms were dragged", "energy_eV": 5.1, "lengths_Å": {"F231–H232": 0.93, "Si18–H232": 3.73, "Si19–F231": 3.83}}, {"state": "the surface after the step", "is": "a minimum", "stiff_vibrations_per_cm": [3013, 3014, 3021], "bonded_neighbours_Å": {"Si18": "C1 1.87, C2 1.87, C46 1.88", "Si19": "C3 1.87, C2 1.87, C47 1.88"}, "bader_charges_e": {"Si18": 2.15, "Si19": 2.15}, "moments_muB": {"cell": 2.0, "Si19": 0.6, "Si18": 0.6, "C2": 0.11}, "gap_eV": {"r²SCAN+rVV10": 1.71, "HSE06-D3(BJ)": 2.13}, "band_edges_from_the_vacuum_eV": {"r²SCAN+rVV10": {"highest_filled": -3.64, "lowest_empty": -1.94}, "HSE06-D3(BJ)": {"highest_filled": -3.94, "lowest_empty": -1.81}}, "dipole_e_Å": 2.48}, {"state": "the leaving gas", "is": "a molecule of HF", "lengths_Å": {"F231–H232": 0.92}, "stiff_vibrations_per_cm": [4095], "bonded_neighbours_Å": {"F231": "H232 0.92", "H232": "F231 0.92"}, "bader_charges_e": {"F231": -0.72, "H232": 0.72}, "homo_lumo_gap_eV": {"r²SCAN+rVV10": 9.74, "HSE06-D3(BJ)": 10.74}}]}, "structures": {"about": "Positions in Å of the reacting groups and the atoms that hold them, with the vacuum along +z. The slab is periodic in its plane, so two bonded atoms may be printed a cell apart. The minima and saddles are r²SCAN+rVV10's.", "the path's start": "C1 1.54 9.74 13.12; C2 4.62 9.73 13.12; C3 7.68 9.73 13.12; Si18 3.07 8.87 12.51; Si19 6.15 8.90 12.51; C46 3.07 8.87 10.63; C47 6.15 8.87 10.64; F231 6.15 7.40 13.12; H232 3.07 7.47 13.04", "the surface after the step": "C1 1.53 9.73 13.13; C2 4.61 9.72 13.13; C3 7.70 9.73 13.13; Si18 3.07 8.87 12.50; Si19 6.16 8.86 12.50; C46 3.07 8.88 10.62; C47 6.15 8.88 10.62"}, "notes_on_the_results": {"doubts": ["The total spin changes between the path's end and the products apart. The crossing between the spin states wasn't calculated, and may lie higher or slow the step.", "The products apart have unpaired spins, which the path's end lacks, and the stretch on which those unpair wasn't calculated.", "The single point of the surface after the step has a force of 0.11 eV/Å, where the run that made its structure had 0.02.", "The program warned of the electronic state or energy of the surface after the step (changed order)."]}, "run_times": ["relaxations with the learned potential PET-MAD and D3(BJ) (232 atoms): 86 s on 8 vCPUs (AMD EPYC).", "search for the step's paths with the learned potential PET-MAD and D3(BJ) (232 atoms): 679 s on 16 vCPUs (Intel Xeon).", "r²SCAN+rVV10 relaxation in our DFT code, with the learned potential PET-MAD choosing the steps, 5 runs (230 to 232 atoms): 81 to 429 s each on 16 vCPUs (AMD EPYC, Intel Xeon).", "r²SCAN+rVV10 single point in our DFT code, with a search for lower electronic states, 8 runs (230 to 232 atoms): 128 to 979 s each on 16 vCPUs (AMD EPYC, AMD EPYC 9755, Intel Xeon).", "r²SCAN+rVV10 search for saddles and their ends in our DFT code, with the learned potential PET-MAD choosing the steps (232 atoms): 3,471 s on 16 vCPUs (AMD EPYC).", "r²SCAN+rVV10 relaxation of a molecule in our DFT code, with the learned potential PET-MAD choosing the steps (2 atoms): 22 s on 8 vCPUs (AMD EPYC 9755).", "r²SCAN+rVV10 single point of a molecule in our DFT code, with a search for lower electronic states, 2 runs (2 atoms): 36 to 50 s each on 8 vCPUs (AMD EPYC 9755).", "rev-vdW-DF2 single point of a molecule in our DFT code, with a search for lower electronic states (2 atoms): 17 s on 8 vCPUs (AMD EPYC 9755).", "RPBE single point of a molecule in our DFT code, with a search for lower electronic states (2 atoms): 10 s on 8 vCPUs (AMD EPYC 9755).", "HSE06-D3(BJ) single point of a molecule in our DFT code, with a search for lower electronic states (2 atoms): 22 s on 8 vCPUs (AMD EPYC 9755).", "ωB97M-V single point of a molecule in our DFT code, with a search for lower electronic states (2 atoms): 67 s on 8 vCPUs (AMD EPYC 9755).", "rev-vdW-DF2 single point in our DFT code, with a search for lower electronic states, 2 runs (230 to 232 atoms): 136 to 288 s each on 16 vCPUs (AMD EPYC).", "RPBE single point in our DFT code, with a search for lower electronic states, 2 runs (230 to 232 atoms): 118 to 146 s each on 16 vCPUs (AMD EPYC).", "HSE06-D3(BJ) single point in our DFT code, with a search for lower electronic states (232 atoms): 35 s on one H200.", "ωB97M-V single point in our DFT code, with a search for lower electronic states (232 atoms): 89 s on one H200.", "r²SCAN+rVV10 single point in our DFT code, with a search for lower electronic states (232 atoms): 572 s on 32 vCPUs (Intel Xeon).", "HSE06-D3(BJ) single point in our DFT code, with a search for lower electronic states (230 atoms): 2,162 s on 16 vCPUs (AMD EPYC 9755).", "a run of our DFT code that needed more memory (230 atoms): 1,904 s on 16 vCPUs (Intel Xeon).", "ωB97M-V single point in our DFT code, with a search for lower electronic states (230 atoms): 3,855 s on 32 vCPUs (Intel Xeon).", "r²SCAN+rVV10 single point in our DFT code, with a search for lower electronic states (230 atoms): 949 s on 60 vCPUs (Intel Xeon).", "r²SCAN+rVV10 force constants by finite differences in our DFT code, 2 runs (230 to 232 atoms): 4,038 to 9,551 s each on 16 vCPUs (Intel Xeon).", "r²SCAN+rVV10 force constants by finite differences in our DFT code (2 atoms): 46 s on 8 vCPUs (AMD EPYC 9755)."]}